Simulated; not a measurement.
{"material": "amorphous Sb₃₂As₂₈S₄₀", "family": "infrared chalcogenide glasses", "design": {"base": "As", "second": "S", "second_percent": 40, "third": "Sb", "third_percent": 32, "fourth": null, "fourth_percent": 0}, "nominal_atomic_percent": {"As": 28.0, "S": 40.0, "Sb": 32.0}, "method": "One cell of this glass, which learned potentials quenched from the melt and DFT then relaxed. One cell's values scatter about the glass's. The melts were cooled under a load, which was chosen to bring six trial glasses near their measured densities. So fast a quench leaves more disorder than a real glass has, and the composition may really crystallise or unmix. VASP then calculated the cells in r²SCAN+rVV10 at one k-point, without spin. A learned potential proposes how the ions follow a strain or a field, and directions in which it slides are pinned. That can leave one cell's modulus a fifth too high. The moduli are Voigt's averages, an upper bound. Neighbours are counted within 0.4 Å of the sum of their covalent radii but not across four-membered rings, and their means are over the atoms. The mean bond length averages each kind of bond's median. The formation energy is from the elements' crystals and molecules, with no correction. The electrons' responses are plain r²SCAN's. The spectrum is of independent electrons on a finer mesh, with the empty bands raised by HSE06's shift. Tauc's line is fitted where α is 100,000 to 400,000 per cm. The index is at 1550 nm, from that spectrum alone. The index leaves out the defects' absorption, below the Tauc gap or under 0.25 eV in r²SCAN. A nearly gapless cell's index can be a fifth from the others'.", "check_against_measurements": {"summary": "Against measurements on chalcogenide films and glasses, this method's mean error, and its root-mean-square error in a change, were: density 3% low and 4% (32 cases, and 1 with no value); Young's modulus 14% low and 20% (32 cases); index 7% high and 11% (18 cases); dielectric constant κ 4% high and 24% (8 cases, and 2 with no value); Tauc gap 22% low and 29% (27 cases). Over amorphous materials of all sorts, they were 1% high and 2% for 50 bond lengths, and 1% high and 13% for 53 coordination numbers. Between like materials the Tauc gap did no better than predicting no change. There were too few cases to judge dielectric constant κ. No formation energy or thermal conductivity was compared.", "properties": {"density": {"bar": "met", "least_change_taken_as_resolved": "10%"}, "Young's modulus": {"bar": "missed, with an error in a change of 20%, against a bar of 13% and 44% for predicting no change", "least_change_taken_as_resolved": "22%"}, "refractive index": {"bar": "missed, with an error in a change of 11%, against a bar of 3.5% and 22% for predicting no change", "least_change_taken_as_resolved": "13%"}, "mean bond length": {"bar": "missed, with an error in a change of 2.7% among films, against a bar of 2% and 22% for predicting no change", "least_change_taken_as_resolved": "4%"}, "mean coordination number": {"bar": "missed, with an error in a change of 13% (15% among films), against a bar of 10% and 69% for predicting no change", "least_change_taken_as_resolved": "17%"}}, "failed": {"Tauc gap, between like materials": "an error in a change of 29%, against a bar of 9% and 24% for predicting no change"}}, "atoms_in_the_cell": {"As": 28, "S": 40, "Sb": 32}, "density_g_per_cm3": 4.302, "youngs_modulus_gpa": 21.188, "mean_coordination": 2.64, "mean_bond_length_angstrom": 2.519, "formation_energy_ev_per_atom": -0.067, "static_dielectric_constant": 18.661, "refractive_index": 3.236, "tauc_gap_ev": 1.001, "bulk_modulus_gpa": 16.786, "shear_modulus_gpa": 8.215, "electronic_dielectric_constant": 10.223, "hse06_gap_between_levels_at_gamma_ev": 1.377, "failures": [], "structure_from_the_learned_potential": {"cubic_cell_side_angstrom": 14.101, "positions_angstrom": {"As": [[1.224, 7.216, 5.986], [7.256, 3.255, 4.673], [7.265, 4.216, 12.093], [10.597, 3.261, 10.977], [9.047, 5.103, 10.566], [9.708, 9.553, 10.5], [4.645, 7.828, 5.335], [10.195, 3.307, 13.438], [8.981, 11.904, 13.541], [9.382, 1.316, 9.9], [9.155, 4.842, 4.969], [3.461, 9.304, 3.757], [1.094, 9.133, 4.357], [11.928, 5.034, 14.002], [13.352, 4.048, 1.673], [6.749, 12.811, 0.035], [12.869, 11.062, 10.142], [13.507, 1.959, 12.151], [11.629, 0.231, 9.569], [1.714, 7.645, 0.927], [11.419, 12.648, 11.369], [4.841, 2.811, 13.646], [0.356, 7.279, 2.893], [3.978, 8.049, 1.697], [13.255, 4.439, 12.055], [7.84, 8.011, 10.985], [9.067, 11.864, 11.069], [11.513, 1.259, 13.474]], "S": [[7.172, 6.979, 2.749], [2.241, 9.48, 9.503], [10.249, 1.894, 2.639], [2.153, 13.572, 5.085], [13.181, 9.601, 11.83], [11.633, 11.102, 1.847], [1.045, 9.748, 0.673], [7.191, 5.74, 13.783], [0.142, 2.505, 5.78], [5.499, 5.212, 10.999], [10.074, 8.334, 13.553], [8.142, 13.074, 7.751], [6.862, 3.618, 2.457], [12.645, 13.255, 4.409], [11.322, 13.052, 7.703], [7.065, 13.789, 4.108], [5.181, 13.835, 9.701], [6.912, 9.851, 7.729], [12.77, 8.626, 8.027], [5.662, 4.471, 5.744], [10.45, 8.085, 3.214], [2.651, 4.486, 7.444], [2.417, 3.232, 10.94], [1.951, 11.916, 12.371], [7.493, 0.846, 0.288], [12.184, 4.836, 3.455], [6.386, 10.452, 2.954], [3.661, 4.581, 0.251], [0.657, 6.284, 9.94], [3.765, 12.649, 1.92], [0.307, 11.166, 6.935], [9.509, 2.451, 7.919], [0.908, 1.669, 13.847], [2.235, 1.094, 8.112], [9.639, 7.392, 7.746], [6.525, 9.258, 12.328], [5.474, 1.203, 6.571], [2.194, 1.979, 2.736], [9.502, 11.362, 4.915], [12.364, 5.153, 7.452]], "Sb": [[7.631, 3.849, 8.684], [7.215, 8.397, 4.743], [1.696, 5.359, 12.071], [13.627, 13.471, 6.667], [11.869, 10.918, 4.288], [4.928, 6.441, 13.134], [9.394, 9.875, 7.899], [7.308, 6.205, 6.994], [9.19, 13.719, 5.634], [5.99, 7.973, 9.026], [4.594, 11.812, 4.045], [12.621, 7.17, 6.035], [8.023, 12.275, 2.409], [11.799, 8.691, 1.218], [0.769, 12.907, 10.485], [9.435, 5.915, 2.53], [5.649, 1.577, 1.802], [5.698, 13.007, 7.441], [1.505, 9.523, 12.236], [2.299, 11.601, 8.377], [2.504, 6.938, 8.459], [11.042, 2.988, 4.685], [1.608, 13.708, 2.658], [4.496, 1.936, 8.733], [11.725, 6.768, 9.26], [0.742, 3.146, 8.139], [12.531, 1.473, 1.813], [2.506, 1.951, 5.267], [8.066, 9.491, 0.194], [2.912, 1.351, 12.451], [1.664, 5.318, 4.167], [4.415, 5.943, 3.415]]}}, "structure_relaxed_by_dft": {"cubic_cell_side_angstrom": 14.109, "positions_angstrom": {"As": [[1.091, 7.194, 5.973], [7.276, 3.239, 4.69], [7.17, 4.13, 12.058], [10.716, 3.216, 10.905], [9.087, 5.005, 10.599], [9.656, 9.526, 10.494], [4.552, 7.864, 5.27], [10.318, 3.251, 13.396], [9.087, 11.971, 13.519], [9.432, 1.284, 9.825], [9.139, 4.915, 4.987], [3.364, 9.462, 3.816], [0.995, 9.166, 4.443], [12.029, 5.021, 13.95], [13.44, 4.132, 1.677], [6.809, 12.792, 0.062], [12.856, 10.984, 10.124], [13.641, 1.947, 12.13], [11.65, 0.208, 9.497], [1.859, 7.636, 0.841], [11.451, 12.658, 11.323], [4.845, 2.874, 13.606], [0.491, 7.324, 2.815], [4.22, 7.96, 1.475], [13.351, 4.435, 11.99], [7.899, 7.936, 11.219], [9.065, 11.872, 11.061], [11.694, 1.25, 13.507]], "S": [[7.18, 7.195, 2.662], [1.871, 9.346, 9.404], [10.329, 1.992, 2.556], [2.101, 13.451, 5.148], [13.134, 9.771, 12.01], [11.785, 11.064, 1.863], [1.213, 9.779, 0.679], [7.042, 5.606, 13.81], [0.139, 2.395, 5.737], [5.674, 4.984, 10.644], [10.041, 8.258, 13.656], [8.057, 12.94, 7.804], [6.948, 3.637, 2.466], [12.656, 13.285, 4.389], [11.258, 13.008, 7.678], [7.141, 13.88, 4.03], [5.578, 0.769, 10.006], [6.627, 9.687, 7.933], [12.544, 8.604, 7.962], [5.581, 4.314, 5.746], [10.432, 8.133, 3.234], [2.533, 4.526, 7.233], [2.495, 3.194, 10.813], [1.991, 11.971, 12.154], [7.515, 0.834, 0.26], [12.214, 4.939, 3.431], [6.282, 10.503, 3.167], [3.506, 4.507, 0.238], [0.725, 6.171, 9.817], [3.946, 12.607, 2.261], [0.073, 11.093, 6.879], [9.604, 2.42, 7.879], [1.048, 1.735, 13.801], [2.413, 1.176, 8.067], [9.487, 7.336, 7.691], [6.577, 9.176, 12.595], [5.5, 1.025, 6.536], [2.181, 1.811, 2.701], [9.541, 11.484, 4.991], [12.174, 5.115, 7.485]], "Sb": [[7.614, 3.823, 8.732], [7.124, 8.587, 4.705], [1.803, 5.331, 11.957], [13.56, 13.463, 6.681], [11.882, 10.949, 4.326], [4.821, 6.527, 13.365], [9.076, 9.839, 7.917], [7.217, 6.165, 7.108], [9.11, 13.824, 5.732], [5.937, 7.689, 9.345], [4.529, 11.85, 4.531], [12.495, 7.088, 6.016], [8.033, 12.216, 2.494], [11.843, 8.64, 1.265], [0.805, 12.835, 10.233], [9.357, 5.984, 2.529], [5.692, 1.622, 1.762], [5.632, 13.278, 8.113], [1.455, 9.567, 12.289], [2.197, 11.348, 8.118], [2.52, 6.991, 8.328], [11.061, 3.074, 4.642], [1.679, 13.536, 2.675], [4.634, 2.47, 8.401], [11.494, 6.766, 9.244], [0.754, 3.087, 8.088], [12.656, 1.544, 1.849], [2.524, 1.844, 5.247], [8.196, 9.621, 0.332], [3.022, 1.325, 12.34], [1.746, 5.359, 4.159], [4.501, 5.989, 3.334]]}}, "run_times": ["melt and quench on a learned NEP in LAMMPS, and an anneal on PET-MAD-S 1.6, 6 runs (100 atoms): 890 to 1,351 s each on 4 vCPUs (AMD EPYC).", "r²SCAN+rVV10 relaxation in VASP, 6 runs (100 atoms): 301 to 1,568 s each on 16 vCPUs (AMD EPYC).", "r²SCAN response to a field in VASP, 3 runs (100 atoms): 1,435 to 3,925 s each on 16 vCPUs (AMD EPYC).", "r²SCAN+rVV10 force constants in VASP, 3 runs (100 atoms): 399 to 472 s each on 16 vCPUs (AMD EPYC, Intel Xeon).", "r²SCAN+rVV10 elastic constants in VASP, 6 runs (100 atoms): 712 to 1,285 s each on 16 vCPUs (AMD EPYC, Intel Xeon).", "HSE06 levels in VASP, 4 runs (100 atoms): 136 to 244 s each on 16 vCPUs (AMD EPYC).", "r²SCAN optical spectrum in VASP, 4 runs (100 atoms): 357 to 744 s each on 16 vCPUs (AMD EPYC).", "r²SCAN response to a field in VASP, with no result: 8,229 s on 16 vCPUs (AMD EPYC)."]}